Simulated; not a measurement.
{"formula": "TbDyCu2O4", "space_group": "P-3m1", "property": "relaxed structure and formation energy", "method": {"name": "r²SCAN", "program": "our DFT code", "known_error": "On compounds of trivalent lanthanides with 4f in the core in our tests, it missed measured volumes by 1.5% and five formation enthalpies by 0.1 eV per atom on average. Its competing phases and elements may have used any of our builds. Put on one zero, their energies agreed within 0.13 meV per atom in nine of ten, but about one magnetic run in fifty ended in another state."}, "notes": ["A learned potential took the relaxation's first steps, and DFT finished it. No distortion of lower symmetry was looked for, except any that an order of spins or orbitals brings, so the crystal may be unstable against one.", "The hull is built from a list of measured and predicted phases of these elements, in the same method. Most of those were relaxed by a learned potential and then loosely by DFT, which in a few left the potential's cell as it was.", "A label such as O1 counts that element's sites, in the structure's order.", "Our list of phases has no other structure of this formula, so none was compared.", "Tb and Dy are calculated as trivalent, with their 4f electrons held in the core, so those moments and levels are left out. Their PAW files are pslibrary's, regenerated with an added f projector that was set by agreement with VASP.", "r²SCAN puts Cu's and Ag's filled d levels too high, so such a compound's gap is typically 0.8 to 1.5 eV too narrow, and can close."], "structure": {"cell": {"a": 3.545, "c": 11.33}, "sites": [["Tb", "1a", 0, 0, 0], ["Dy", "1b", 0, 0, 0.5], ["Cu", "2d", "1/3", "2/3", 0.2508], ["O", "2d", "1/3", "2/3", 0.0913], ["O", "2d", "1/3", "2/3", 0.4102]], "relaxed_in": "r²SCAN", "before_relaxation": {"source": "a calculated one from the Open Quantum Materials Database", "space_group": "P-3m1", "cell": {"a": 3.508, "c": 11.445}, "sites": [["Tb", "1a", 0, 0, 0], ["Dy", "1b", 0, 0, 0.5], ["Cu", "2d", "1/3", "2/3", 0.2506], ["O", "2d", "1/3", "2/3", 0.0926], ["O", "2d", "1/3", "2/3", 0.4087]]}}, "values": {"formation_energy_eV_per_atom": -2.6, "energy_above_hull_meV_per_atom": 24, "band_gap_eV": 2.95, "gap_is_direct": false, "least_direct_gap_eV": 2.99, "density_g_per_cm3": 6.9, "volume_Å3_per_atom": 15.41, "magnetic_order_without_4f_moments": "none", "dimensions_of_bonding": 3, "is_polar": false, "nearest_neighbours_Å": {"Cu–O": 1.81, "Dy–O": 2.29, "Tb–O": 2.29}, "neighbours": {"Tb": "6 O at 2.29 Å [TbO₆ octahedron, angles 79 to 101°]", "Dy": "6 O at 2.29 Å [DyO₆ octahedron, angles 78 to 102°]", "Cu": "2 O at 1.81 Å (180° apart)", "O1": "1 Cu at 1.81 Å and 3 Tb at 2.29 Å", "O2": "1 Cu at 1.81 Å and 3 Dy at 2.29 Å"}, "shortest_distances_of_other_pairs_Å": {"Dy–Cu": 3.49, "Tb–Cu": 3.5, "Tb–Tb": 3.55, "Dy–Dy": 3.55, "Cu–Cu": 3.55}, "lowest_mixture_of_other_formulas": [{"formula": "Tb7DyO12", "space_group": "I2_12_12_1", "share_of_atoms": 0.357, "formation_energy_eV_per_atom": -3.876, "structure_is_by_analogy": true}, {"formula": "Dy2O3", "space_group": "Ia-3", "share_of_atoms": 0.268, "formation_energy_eV_per_atom": -3.911, "structure_is_from": "the Materials Project"}, {"formula": "CuO", "space_group": "C2/c", "share_of_atoms": 0.25, "formation_energy_eV_per_atom": -0.771, "structure_is_from": "the Materials Project"}, {"formula": "Cu", "share_of_atoms": 0.125}], "energy_above_that_mixture_meV_per_atom": 24}, "notes_on_the_results": {"notes": ["Through its 6 O, Tb shares edges with 6 Tb. Through its 6 O, Dy shares edges with 6 Dy. That count leaves out Cu.", "The formation energy is relative to hcp Tb (taken without spin, though weak 5d moments would lower that metal by about 20 meV per atom in r²SCAN with 4f frozen), hcp Dy (taken without spin, though weak 5d moments would lower that metal by about 20 meV per atom in r²SCAN with 4f frozen), fcc Cu and O₂ molecules.", "Holding 4f in the core leaves false steps in formation energy from one lanthanide to the next. In our tests against measurement, and relative to La₂O₃, the sesquioxides in plain r²SCAN are bound too weakly by 0.4 eV for each Pr, 0.25 for Nd and 0.1 for Sm, and too strongly by up to 0.1 for Tb to Er and 0.2 for Tm. Gd's and Lu's, with 4f in the valence, are 0.15 and 0.2 too weak on that scale. The steps are smaller in alloys. The energy above the hull mostly cancels these steps. r²SCAN binds monovalent Cu in oxides too weakly against divalent Cu and the metal, by about 0.1 eV for each Cu atom in our test against measurement. So it makes Cu₂O unstable against CuO and Cu, though the real one is stable. A frozen 4f shell overstates the lanthanides' contraction. In our r²SCAN tests against measured cells, insulators' volumes were typically 2% too large with Pr or Nd and 1 to 2% too small with Dy to Tm, against 0.5% too large with Y, La or Lu. Tb's filled 4f level can really lie above the anions' bands, and narrow the gap greatly. Tb₂O₃'s measured optical gap is 3.8 eV (quoted by Gillen et al., arXiv:1208.0503), while in our test HSE06 gave 5.1 with Tb's 4f shell frozen.", "No moments survive from a start with parallel spins.", "The band gap is indirect, from H to M. The least direct gap lies at M."]}, "run_times": {"relaxation_and_ground_state": ["The learned potential PET-OMat, first guess at the structure, which DFT may not use (8 atoms): 14 s on 4 vCPUs (AMD EPYC).", "Our DFT code, r²SCAN single point, 2 runs (8 atoms): 9 s (98 k-points, spin-polarised) and 11 s (432 k-points) on 4 vCPUs (Intel Xeon).", "Our DFT code, r²SCAN relaxation (8 atoms, 98 k-points, 5 steps): 13 s on 4 vCPUs (Intel Xeon).", "Our DFT code, r²SCAN single point with band energies, 2 runs (8 atoms, 98 k-points): 7 s (bands at 11 k-points) and 12 s (bands at 70 k-points) on 4 vCPUs (Intel Xeon).", "Together these used 4.4 vCPU-minutes."]}}